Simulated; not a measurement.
{"formula": "SmRuSi", "space_group": "P4/nmm", "property": "phonon spectrum", "method": {"name": "harmonic phonons by finite displacements in r²SCAN", "program": "Our DFT code for the forces and phonopy 4.13 for the interpolation, with our own scripts for the force constants and sums", "known_error": "In our tests on crystals that r²SCAN makes metals without moments, the entropy at 298 K was typically 2% from the measured one and at worst 13% too low (13 crystals), the highest optical frequency at Γ, without any longitudinal shift, typically 4% and at worst 14% (14), and the zone's boundary wasn't tested."}, "notes": ["The force constants are from frozen waves at 8 distinct wavevectors, on a superlattice that is at least 11 Å across.", "The electrons are smeared by 0.15 eV, which weakens any anomaly that comes from the Fermi surface.", "The sums over the modes are given whether or not the crystal survives to each temperature, and leave out anharmonicity, thermal expansion and the electrons' part.", "The sums also lack the part of the 4f electrons that are held in the core.", "The k-points can move a metal's low modes far: in our tests a denser mesh raised one by half in one metal, and made a large imaginary one real in another.", "An instability that the Fermi surface causes between the calculated wavevectors could be missed, as could a weak one to a uniform strain.", "The Debye temperature is that of a Debye spectrum with the same mean frequency, and can lie far from the usual one, which rests on the sound waves.", "The dispersion's lines are in the reciprocal axes of the conventional cell, and run from Γ up to the wave that doubles the primitive cell. A point with * is interpolated, which is least sure for the lowest branches, and can make a real mode imaginary.", "Our tests of these vibrations against measurement had no crystal with a partly filled 4f shell in the core.", "The remaining notes are on the crystal's structure and ground state.", "Sm is calculated as trivalent, with its 4f electrons held in the core, so their moment and levels are left out. Its PAW file is pslibrary's, regenerated with an added f projector that was set by agreement with VASP."], "caution": "The crystal's structure or ground state is in some doubt; see the notes after the results.", "values": {"has_imaginary_modes": false, "highest_frequency_cm-1": 359, "optical_frequencies_at_gamma_cm-1": [101, 101, 124, 124, 126, 147, 176, 208, 208, 305, 340, 342, 342, 348, 348], "frequencies_at_zone_boundary_cm-1": {"Z": [40, 40, 55, 81, 81, 110, 118, 118, 134, 174, 204, 204, 295, 327, 339, 339, 350, 350], "X": [70, 70, 93, 93, 97, 97, 120, 120, 165, 165, 208, 208, 299, 299, 343, 343, 343, 343], "M": [74, 74, 98, 98, 98, 98, 106, 106, 176, 176, 188, 188, 309, 309, 341, 341, 359, 359], "R": [80, 80, 96, 96, 100, 100, 129, 129, 162, 162, 206, 206, 295, 295, 341, 341, 344, 344], "A": [84, 84, 87, 87, 104, 104, 115, 115, 173, 173, 181, 181, 308, 308, 341, 341, 355, 355]}, "dispersion_cm-1": {"(ζ, 0, 0)": {"ζ = 0": [0, 0, 0, 101, 101, 124, 124, 126, 147, 176, 208, 208, 305, 340, 342, 342, 348, 348], "ζ = 1/8*": [24, 34, 45, 95, 100, 120, 126, 131, 143, 173, 205, 211, 305, 326, 342, 347, 347, 348], "ζ = 1/4*": [43, 64, 75, 86, 99, 112, 132, 135, 138, 173, 197, 214, 305, 309, 342, 344, 345, 348], "ζ = 3/8*": [56, 82, 84, 86, 97, 103, 126, 127, 146, 184, 192, 214, 299, 303, 342, 342, 343, 346], "ζ = 1/2": [70, 70, 93, 93, 97, 97, 120, 120, 165, 165, 208, 208, 299, 299, 343, 343, 343, 343]}, "(ζ, ζ, 0)": {"ζ = 0": [0, 0, 0, 101, 101, 124, 124, 126, 147, 176, 208, 208, 305, 340, 342, 342, 348, 348], "ζ = 1/8*": [33, 40, 65, 92, 99, 118, 120, 139, 142, 170, 205, 211, 305, 318, 341, 343, 348, 350], "ζ = 1/4": [55, 68, 85, 96, 98, 108, 113, 122, 162, 173, 195, 209, 297, 306, 340, 341, 347, 352], "ζ = 3/8*": [66, 75, 95, 97, 100, 103, 104, 110, 169, 187, 189, 190, 302, 308, 341, 344, 350, 356], "ζ = 1/2": [74, 74, 98, 98, 98, 98, 106, 106, 176, 176, 188, 188, 309, 309, 341, 341, 359, 359]}, "(0, 0, ζ)": {"ζ = 0": [0, 0, 0, 101, 101, 124, 124, 126, 147, 176, 208, 208, 305, 340, 342, 342, 348, 348], "ζ = 1/8*": [12, 12, 19, 98, 98, 123, 123, 124, 146, 175, 208, 208, 303, 338, 341, 341, 349, 349], "ζ = 1/4*": [24, 24, 36, 92, 92, 119, 121, 121, 141, 175, 206, 206, 300, 334, 340, 340, 349, 349], "ζ = 3/8*": [35, 35, 50, 85, 85, 113, 119, 119, 136, 174, 205, 205, 297, 329, 339, 339, 350, 350], "ζ = 1/2": [40, 40, 55, 81, 81, 110, 118, 118, 134, 174, 204, 204, 295, 327, 339, 339, 350, 350]}}, "density_of_states": {"bin_width_cm-1": 20, "percent_of_modes": [0, 1, 3, 6, 15, 13, 7, 2, 6, 8, 5, 0, 0, 0, 4, 7, 1, 22]}, "mean_frequency_cm-1": 193, "mean_frequency_by_element_cm-1": {"Sm": 96, "Ru": 179, "Si": 303}, "debye_temperature_of_the_mean_frequency_K": 370, "widest_gap_cm-1": 79, "branch_groups": [{"branches": 12, "range_cm-1": [0, 215], "kinetic_energy_percent": {"Sm": 50, "Ru": 42}}, {"branches": 6, "range_cm-1": [294, 359], "kinetic_energy_percent": {"Si": 84, "Ru": 15}}], "zero_point_energy_meV_per_atom": 35.8, "vibrational_free_energy_meV_per_atom": {"50 K": 35, "100 K": 31, "200 K": 13, "298 K": -15, "600 K": -145, "1000 K": -375}, "vibrational_entropy_J_per_K_mol_atoms": {"50 K": 3.7, "100 K": 11.1, "200 K": 23.4, "298 K": 32.1, "600 K": 48.8, "1000 K": 61.3}, "isochoric_heat_capacity_J_per_K_mol_atoms": {"50 K": 7.2, "100 K": 14.4, "200 K": 20.7, "298 K": 22.8, "600 K": 24.4, "1000 K": 24.7}, "isochoric_specific_heat_at_298_K_J_per_g_K": 0.245, "mean_on_site_force_constant_N_per_m": {"Sm": 90, "Ru": 224, "Si": 161}, "rms_displacement_along_one_axis_at_298_K_Å": {"Sm": 0.087, "Ru": 0.075, "Si": 0.081}, "rms_displacement_along_one_axis_at_0_K_Å": {"Sm": 0.036, "Ru": 0.035, "Si": 0.048}, "rms_displacement_by_axis_at_298_K_Å": {"Sm": {"c": 0.084, "perpendicular to c": 0.088}, "Ru": {"c": 0.097, "perpendicular to c": 0.06}, "Si": {"c": 0.093, "perpendicular to c": 0.075}}}, "structure": {"origin_choice": 2, "cell": {"a": 4.217, "c": 6.736}, "sites": [["Sm", "2c", 0.25, 0.25, 0.3189], ["Ru", "2a", 0.75, 0.25, 0], ["Si", "2c", 0.25, 0.25, 0.8216]], "relaxed_in": "r²SCAN", "starting_structure": "a measured one from the Crystallography Open Database"}, "ground_state": {"method": "r²SCAN", "program": "our DFT code", "energy_above_hull_meV_per_atom": 0, "magnetic_order_without_4f_moments": "none"}, "notes_on_the_results": {"notes": ["The zone's boundary is listed only where a wave doubles the cell. The softest mode there has 46% of its kinetic energy on Sm, 43% on Ru and 10% on Si, and moves the atoms mostly perpendicular to c.", "The remaining notes are on the crystal's structure and ground state.", "Learned potentials relaxed some other structures of this formula and put them higher, and DFT didn't calculate them, so one may still be lower."]}, "run_times": {"this_property": ["Our DFT code, r²SCAN single point (6 atoms, 864 k-points): 25 s on 4 vCPUs (Intel Xeon).", "Our DFT code, r²SCAN single point, 25 runs: from 26 s (12 atoms, 432 k-points) to 3.4 min (24 atoms, 216 k-points) on 16 vCPUs, summing to 30 min.", "phonopy, phonon spectrum and thermal properties from given force constants (6 atoms): 3 s on 4 vCPUs (Intel Xeon).", "phonopy, phonon density of states from given force constants (6 atoms): 2 s on 4 vCPUs (Intel Xeon).", "phonopy, phonon dispersion from given force constants (6 atoms): 2 s on 4 vCPUs (Intel Xeon).", "Together these used 8.2 vCPU-hours."]}}